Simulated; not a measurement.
{"formula": "FeCo", "space_group": "Pm-3m", "property": "dilute substitutional solute", "of": {"solute": "Mg"}, "method": {"name": "r²SCAN supercell, relaxed in a fixed cell and corrected for its strain", "program": "dft", "known_error": "In pure non-magnetic metals, plain r²SCAN missed 22 measured heats of solution by 0.13 eV on average and up to 0.5, 32 changes of volume by 0.6 Å³ and up to 3.8, with transition metals' the worst, and 18 bindings with a vacancy by 0.07 eV and up to 0.2, and all three heats at saturation were 0.3 to 0.7 eV too high; no compound was checked; no magnet was checked in this functional."}, "notes": ["One atom of Mg took the place of one of Fe or Co in a ferromagnetic supercell of 64 atoms that repeats every 9.8 Å, and the atoms were relaxed in the fixed cell. Each of two unlike sites was calculated.", "No site between the atoms was calculated. Each relaxation kept its starting symmetry, so a lower form with less would have been missed. Zero-point motion and the entropy of vibrations are left out.", "The remaining notes are on the crystal's structure and ground state.", "r²SCAN can give a metal moments that are too large, or that the real one lacks, and can choose the wrong order."], "structure": {"cell": {"a": 2.838}, "sites": [["Fe", "1a", 0, 0, 0], ["Co", "1b", 0.5, 0.5, 0.5]], "relaxed_in": "r²SCAN", "starting_structure": "a measured one from the Crystallography Open Database"}, "values": {"replaces": "Fe", "heat_of_solution_from_its_element_eV": 0.26, "chemical_potential_of_the_replaced_atom_for_that_heat_from_its_element_eV": -0.43, "heat_of_solution_at_saturation_eV": 0.26, "change_of_volume_Å3_per_solute_atom": 2.8}, "ground_state": {"method": "r²SCAN", "program": "dft", "energy_above_hull_meV_per_atom": 0, "magnetic_order": "ferromagnetic"}, "notes_on_the_results": {"notes": ["Its heat of solution on Fe is 0.26 eV, counted from hcp Mg (space group P6_3/mmc). That is for the growth of the host that favours the solute most, with a chemical potential, counted from the element at 0 K, of −0.43 eV for Fe, in equilibrium with solid Fe₃Co₄ from Alexandria. It would be 1.46 eV on Co, in the growth that favours each. None of the compounds of Mg that were calculated would form first in that growth, so the heat at saturation is the same. The higher that is, the less dissolves.", "Relaxing moves the nearest atoms: 8 Co by 0.06 Å outwards on average; 6 Fe by 0.01 Å inwards on average. By the cell's stress and the host's bulk modulus, each atom of Mg would swell the crystal by 2.8 Å³, or 25% of a mean atom's volume. The Mg has next to no moment. It changes the crystal's net moment by −4.42 μB."]}, "run_times": {"this_property": ["Choice of a supercell: 4 s on 16 vCPUs (AMD EPYC).", "r²SCAN single point, 3 runs (2 atoms, 6,912 k-points, spin-polarised): 5 to 9 s each on 4 vCPUs (AMD EPYC), summing to 22 s.", "r²SCAN single point, 2 runs (64 atoms, 6×6×6 k-mesh, spin-polarised): 1.9 to 2.1 min each on 16 vCPUs (AMD EPYC).", "r²SCAN relaxation in a fixed cell, 4 runs (64 atoms, 3×3×3 k-mesh, spin-polarised): from 36 s (4 steps) to 50 s (5 steps) on 16 vCPUs (AMD EPYC), summing to 2.9 min.", "Together these used 1.9 vCPU-hours.", "Its runs, timed or not, include those on the perfect crystal, but not any shared ones behind its elements' energies and its competing phases."]}}